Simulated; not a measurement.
{"formula": "Li2CaPaSe4", "space_group": "I-4m2", "property": "magnetic ground state among collinear orders", "method": {"name": "r²SCAN", "program": "dft", "known_error": "On compounds of Ce, Yb and the actinides in our tests, it told rightly whether a magnet has a net moment or is an antiferromagnet in 29 of 41, and gave moments to 30 of 43 that have no magnetic order. Its competing phases and elements may have used any of our builds. Put on one zero, their energies agreed within 0.13 meV per atom in nine of ten, but about one magnetic run in fifty ended in another state."}, "notes": ["The moments are spins alone, and a site's is that within a sphere whose radius is about 0.4 of its atom's shortest bond.", "The values with spin–orbit coupling rest on a further run, with no atom moved and the spins started along c. All the others leave it out.", "Few compounds of Pa have been made, so a missing competing phase is likelier than usual.", "A partly filled 5f shell has several states in r²SCAN, and a calculation can end in one that is up to 0.1 eV per atom above the lowest, with another gap and another ranking of the magnetic orders.", "The moments on protactinium are the spins alone, without the orbital moment, which opposes the spin and is usually as large or larger. The real moments on protactinium, and their order, may be quite different, or they may vanish.", "The fillings of the 5f orbitals in these states weren't compared, so some of the difference between them may not be a coupling of the spins.", "r²SCAN puts the filled 5f levels of protactinium too high and the empty ones too low, so the real gap may be much wider than r²SCAN's.", "With spin–orbit coupling a gap in r²SCAN is usually too narrow, so it needn't be nearer the real one than the gap without."], "caution": "Some of these results are doubtful; see the notes after them.", "structure": {"cell": {"a": 5.776, "c": 11.678}, "sites": [["Li", "2a", 0, 0, 0], ["Li", "2c", 0, 0.5, 0.25], ["Ca", "2b", 0, 0, 0.5], ["Pa", "2d", 0, 0.5, 0.75], ["Se", "4e", 0, 0, 0.2475], ["Se", "4f", 0, 0.5, 0.5092]], "relaxed_in": "r²SCAN", "starting_structure": "a calculated one from the Alexandria database"}, "values": {"magnetic_order": "antiferromagnetic", "kind_of_order_is_decided_in_this_method": true, "net_moment_μB_per_formula_unit": 0.0, "site_moments_μB": {"Pa": [0.98, -0.98]}, "with_spin_orbit": {"sizes_of_spin_moments_μB": {"Pa": 0.9}}, "without_it_on_the_same_k_points": {"sizes_of_spin_moments_μB": {"Pa": 0.98}}, "list_of_orders": [{"order": "the ground state's order (spins opposed in 3/4 of the Pa–Pa pairs at 5.78 Å and half at 7.10 Å)", "energy_meV_per_magnetic_atom": -105}, {"order": "spins opposed in none of the Pa–Pa pairs at 5.78 Å and all at 7.10 Å", "energy_meV_per_magnetic_atom": 0.0}, {"order": "spins opposed in none of the Pa–Pa pairs at 5.78 Å and half at 7.10 Å", "energy_meV_per_magnetic_atom": 0.0}, {"order": "parallel spins", "energy_meV_per_magnetic_atom": 0}, {"order": "spins opposed in all of the Pa–Pa pairs at 5.78 Å and half at 7.10 Å", "energy_meV_per_magnetic_atom": 4.3}]}, "ground_state": {"method": "r²SCAN", "program": "dft", "energy_above_hull_meV_per_atom": 21}, "notes_on_the_results": {"notes": ["By their coarse meshes of k-points, the list's energies can be several meV off.", "Spins are opposed in 3/4 of the Pa–Pa pairs at 5.78 Å and in half at 7.13 Å. The pairs that Se bridges at over 140° are Pa–Se–Pa at 5.78 Å (179°), 3/4 opposed.", "This is the lowest state found from seven collinear starts. The list's distances and energies, per Pa, are from rougher runs with fewer k-points, on the structure relaxed from parallel spins. With the two compared states relaxed and with the full k-points, this state lies 106 meV per Pa below parallel spins. The list leaves out further states, from +1.9 up.", "The ground state's band edges weren't searched for again with spin–orbit coupling, so its gap with that may be too wide."]}}